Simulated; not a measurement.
{"formula": "KTl2BrF2", "space_group": "P2_1/m", "property": "electric field gradients and quadrupole couplings", "method": {"name": "r²SCAN+rVV10", "program": "dft", "known_error": "In our tests on 74 crystals, 83 quadrupole couplings of various elements lay typically 10% from the measured ones, and within 25% four times in five, though small ones can be far off."}, "notes": ["The gradients are for atoms at rest. Vzz is the tensor's principal value of largest size. A coupling is the size of eQVzz/h, for the isotope's tabulated quadrupole moment Q (Stone, IAEA, INDC(NDS)-0833, 2021). A site's number counts its element's sites in the structure's order.", "Spin–orbit coupling is left out, which can move the gradients at and beside Tl. In our tests it moved some heavy elements' by next to nothing, and Bi's in Bi₂Se₃ by over half.", "We haven't compared a gradient at Tl1 and Tl2 with measurement, so the known error doesn't cover it.", "The remaining notes are on the crystal's structure and ground state.", "Without spin–orbit coupling, the gap in r²SCAN+rVV10 of a halide of Tl or Pb is typically about 10% too narrow.", "With spin–orbit coupling a gap in r²SCAN+rVV10 is usually too narrow, so it needn't be nearer the real one than the gap without."], "caution": "The crystal's structure or ground state is in some doubt; see the notes after the results.", "values": {"sites": {"K": {"Vzz_1e21_V_per_m2": 1.55, "asymmetry": 0.17, "isotope": "39K", "quadrupole_coupling_size_MHz": 2.27, "highest_NQR_line_MHz": 1.14}, "Tl1": {"Vzz_1e21_V_per_m2": -13.9, "asymmetry": 0.54}, "Tl2": {"Vzz_1e21_V_per_m2": -20.6, "asymmetry": 0.78}, "Br": {"Vzz_1e21_V_per_m2": 6.64, "asymmetry": 0.31, "Vzz_axis": "at 27° to its shortest bond (to Tl)", "isotope": "79Br", "quadrupole_coupling_size_MHz": 49.6, "highest_NQR_line_MHz": 25.2}, "F": {"Vzz_1e21_V_per_m2": 4.37, "asymmetry": 0.49}}}, "structure": {"cell": {"a": 7.097, "b": 6.162, "c": 7.21, "beta": 106.11}, "sites": [["K", "2e", 0.1605, 0.25, 0.4529], ["Tl", "2e", 0.0709, 0.25, 0.9463], ["Tl", "2e", 0.5865, 0.25, 0.195], ["Br", "2e", 0.6513, 0.25, 0.674], ["F", "4f", 0.1396, 0.5067, 0.7268]], "relaxed_in": "r²SCAN+rVV10", "starting_structure": "a calculated one from the Alexandria database"}, "ground_state": {"method": "r²SCAN+rVV10", "program": "dft", "energy_above_hull_meV_per_atom": 28, "magnetic_order": "none"}, "notes_on_the_results": {"notes": ["By Löwdin's projections, Br's p orbital along the axis of Vzz holds 1.77 electrons, and the two across it 1.86 each on average. These counts move charge from anions to cations, so they compare only between sites with like neighbours, and to about 0.03 electron. In our tests an imbalance of under 0.2 electron followed the gradient poorly.", "The remaining notes are on the crystal's structure and ground state.", "The crystal's strongest bonds, judged by their lengths, formed layers before its relaxation, and now form a three-dimensional network."]}, "run_times": {"this_property": ["r²SCAN+rVV10 single point with electric field gradients (12 atoms, 120 k-points): 20 s on 16 vCPUs (Intel Xeon).", "r²SCAN+rVV10 single point (12 atoms, 120 k-points): 9 s on 16 vCPUs (AMD EPYC).", "Together these used 7.7 vCPU-minutes."]}}